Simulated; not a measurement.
{"defect": "a dangling bond on Ga, backed by three N", "passivant": "Zn in place of the Ga", "place": "0.6 Å into the Al₀.₂₅Ga₀.₇₅N from interface 1, the metal face, (0001), of Al₀.₂₅Ga₀.₇₅N under Si₃N₄", "stack": "Si₃N₄ on the polar faces of Al₀.₂₅Ga₀.₇₅N", "series": ["one dangling bond's passivants (at H160, a dangling bond on Ga, backed by three N) in a stack of Si₃N₄ on the polar faces of Al₀.₂₅Ga₀.₇₅N, by the passivant", "Zn in place of the X (X is the site's own atom), at the dangling bond that H160 leaves in a stack of Si₃N₄ on the polar faces of Al₀.₂₅Ga₀.₇₅N, and in stacks of the same bonding, by the channel's share of Al"], "model": "The clean cell has 292 atoms and is 11.5 × 11.5 Å in the plane. It repeats 12 Å of Al₀.₂₅Ga₀.₇₅N and 11 Å of amorphous Si₃N₄, with no vacuum. In the plane the Al₀.₂₅Ga₀.₇₅N has r²SCAN's lattice constant of GaN (a = 3.184 Å). About a quarter of each plane's cations are Al, at random, but its band edges are an ordered alloy's. The film is one small network of about 3.0 g/cm³, which stands in for the glass. 10% of its atoms are H, which its band edges and permittivity leave out. Interface 1 has ten Ga–N and three Al–N bonds to the film. Interface 2 has seven N–Si bonds to the film, with three threefold N atoms left unbonded to it. Both faces' bonding was chosen by counting electrons, to fill every bond and to offset the crystal's polarisation. In r²SCAN the highest filled level, which lies mostly on N in the film, is 0.5 eV over the channel's valence edge. The cell has one twofold N atom, five fourfold N atoms and one fivefold Si atom. The cell has the bonds of a model of Si₃N₄ on the polar faces of GaN. That is one of 48 networks that were annealed by switching bonds under a model of springs, with 21 H atoms on chosen sorts of site. The learned potential PET-MAD relaxed the lowest, and r²SCAN chose among eight for a low energy, a clean gap, a small field in the channel and a usual density. The cell was aged until 47 anneals and pushes with PET-MAD proposed nothing that r²SCAN put 0.01 eV lower. r²SCAN then relaxed its atoms and its period. A real interface has many local structures, and this is only one.", "method": "Plane-wave PAW DFT in our DFT code, with waves that fade out about a cutoff of 510 eV and end at 561, the one k-point (¼, ¼, ¼) and 0.01 eV of Gaussian smearing. The meta-GGA r²SCAN and the screened hybrid HSE06 each relaxed all the atoms, at a fixed lattice. The learned potential PET-MAD, which knows no charge, relaxed 12 starts of the bare defect and 17 with the passivant, and proposed their forms. Rough neutral single points, and then the relaxed states' orbitals, suggested which charges could be stable with the Fermi level between about 0.0 and 5.2 eV on HSE06's scale below. No charge past ±4 was tried, nor past ±2 in a cell that differs from the clean one only by an O atom or an added H. r²SCAN relaxed the likeliest forms, and any that were built by rule, with the charge +1, 0 or −1 when bare and +2, +1 or 0 with the passivant. HSE06 relaxed the lowest of them, and further starts. Each charge's lowest state was then solved again with a free spin and a search for lower electronic states. A charge counts only if it stays at the defect, and its periodic images are removed by this study's own solution of Komsa and Pasquarello's model for layered dielectrics. The single points are only of the charges that HSE06 holds. So small a cell can't show a shallow level. A layer's band edges are calculated apart, in the same functional on a k-mesh, and lined up by the potential at its inner atoms. They are the bulk material's, and lack a thin layer's confinement, though a monolayer's are those of the lone sheet. A crystal's have r²SCAN's shift from spin–orbit coupling, which nothing else has, and a glass's lie in the tails of its bands. No energy has vibrations or temperature.", "known_errors": "Against 10 measured activation energies of H₂'s reaction with dangling bonds and of the H's loss, with zero-point terms, HSE06 was 0.35 eV off on average (16% of their size). That missed our marks, but beat predicting no change between like cases. The others' mean misses were: HISS 0.36 eV (17%), r²SCAN 0.39 eV (18%). At the Si and Ge of a channel, its barriers counted from H₂ in the gas were on average 0.33 eV too low (21%), and its energies to free an H atom 0.48 eV too high (18%). Some of the measured barriers count from H₂ dissolved in the oxide, which could move that first error by 0.1 eV (6%) either way. Those are all in Si, SiGe, SiC or SiO₂, and no other material's, passivant's or step's energy was checked. r²SCAN's anharmonic X–H stretches were on average 2.6% from 12 measured ones, some of them on free surfaces. That failed our check, as it did no better between like cases than predicting no change. Against 10 measured levels of dangling bonds at Si and SiC under SiO₂, HSE06 was 0.58 eV off on average (28% of the gap). That failed our check, as it did no better between like cases than predicting no change. On Si its +1/0 levels were on average 0.31 eV too low (28%), and its 0/−1 levels 0.13 eV too high (12%). On SiC those of a C adatom over a second-layer C, which may not be the measured centre, were 2.01 eV too high (62%). On the hollow site, which was tried afterwards, its +1/0 level was 0.43 eV too low (13%), and its 0/−1 level 0.92 eV too high (28%). Against 46 measured levels of main-group defects in bulk crystals, placed in the middle of such stacks' channels, HSE06 gave a value for 43, and was 0.13 eV off on average (7% of the gap). That missed our marks, but beat predicting no change between like cases. Against 24 measured levels of transition metals placed likewise, HSE06 was 0.18 eV off on average (13% of the gap). That passed our check. Against 9 measured levels in insulators, which are less surely assigned, HSE06 gave a value for 7, and was 0.54 eV off on average (8% of the insulator's calculated gap), mostly too low. That missed our marks, but beat predicting no change between like cases. Against 36 measured valence offsets at insulators, HSE06 was 0.73 eV off on average (36% of their size), mostly too low. That missed our marks, but beat predicting no change between like cases. HSE06's isotropic hyperfine couplings were a median of 22% from 9 measured ones. That missed our marks, but beat predicting no change between like cases. This stack's HSE06 barrier for holes from Al₀.₂₅Ga₀.₇₅N into amorphous Si₃N₄, at its (0001) face, is 0.83 eV (19% of the latter layer's calculated gap) under one laboratory's measurement. This stack's HSE06 barrier for electrons from Al₀.₂₅Ga₀.₇₅N into amorphous Si₃N₄, at its (0001) face, is 0.70 eV (94%) over one laboratory's measurement. At the nitride's K centre (a dangling bond on Si with three N behind it), HSE06 had the neutral's spin on that Si, as measured, at 6 of 6 sites, and the measured negative U at 2 of 6 sites (with no value at 1). The mean of its two levels was 1.22 eV too low (27% of the gap). This is no independent check. A 4×4 k-mesh moved r²SCAN's formation energies of seven defects by up to 0.03 eV (about 1%) in a stack on Si that is 12 Å wide, and a Si vacancy's by 0.18 eV (about 5%) in one of 11 Å. The search for forms had one round unless the method says two, and it can miss a lower one, above all in a glass. After one round, a harder search put some charge over 0.1 eV lower in r²SCAN in 18 of 70 random defects, by 0.55 eV on average (19% of those formation energies) and up to 1.3. After two, a third round did so in 8 of 50 others, by 0.47 eV on average (23% of those formation energies) and up to 1.0. A state with fewer than two unpaired electrons had our DFT code's light search for lower electronic states, and its standard one lowered none of 180 such states. In 139 defects, VASP's r²SCAN levels on the same structures differed by 0.02 eV on average (0.8% of the first layer's HSE06 gap). In 73 cases drawn at random, a wider search from another seed found a passivated form over 0.1 eV lower in r²SCAN for 21, by up to 3.44 eV (74% of its binding energy). In 69 cases, VASP's r²SCAN binding energy on the same structures differed by 0.03 eV on average (0.5%).", "notes": ["Where a charge has rebonded, that goes into its binding and reaction energies too.", "In HSE06 the valence band of amorphous Si₃N₄ reaches into the gap of Al₀.₂₅Ga₀.₇₅N, to 0.74 eV, so a level or a Fermi level under that lies in that band.", "Bare: In HSE06's charge −1 every held start rebonded, so that the defect left the site at which it was made, or spread into the glass. A level to a charge that stayed includes that rearrangement, which needn't be undone when the carrier returns.", "With the passivant: Other charges were tried only in r²SCAN, which gave none that HSE06 took up. This cell can't show a shallow level."], "conventions": "Edges, levels and orbitals count from each functional's own valence edge of Al₀.₂₅Ga₀.₇₅N, where that layer comes nearest to the bare defect. A built-in field makes that edge vary with depth, which moves any energy that changes the charge. A binding energy is what it takes to remove the passivant, and a reaction energy is negative where passivation gives energy off. A solid element has its r²SCAN structure, a dense k-mesh, and no spin unless it's Cr, Mn, Fe, Co or Ni. A hybrid's energy for a metal is a doubtful zero, as the program often warned there of an unstable state, and its search lowered Co and Ni by 0.1 to 0.3 eV an atom. An energy at an edge or at mid-gap has the Fermi level there in Al₀.₂₅Ga₀.₇₅N, and each defect in its lowest held charge. Atoms keep their numbers in the clean stack, added ones follow those, and z runs across the layers. Each near atom is at its periodic image nearest the defect, so a bond may cross the cell's edge. An IAO charge is an atom's charge in our DFT code's intrinsic atomic orbitals.", "band_edges_eV": {"HSE06": {"Al₀.₂₅Ga₀.₇₅N": {"valence": 0.0, "conduction": 3.72}, "amorphous Si₃N₄": {"valence": 0.74, "conduction": 5.18}}, "HISS": {"Al₀.₂₅Ga₀.₇₅N": {"valence": 0.0, "conduction": 4.6}, "amorphous Si₃N₄": {"valence": 0.67, "conduction": 5.94}}, "TASK": {"Al₀.₂₅Ga₀.₇₅N": {"valence": 0.0, "conduction": 3.68}, "amorphous Si₃N₄": {"valence": 0.83, "conduction": 5.34}}, "r²SCAN": {"Al₀.₂₅Ga₀.₇₅N": {"valence": 0.0, "conduction": 2.9}, "amorphous Si₃N₄": {"valence": 0.8, "conduction": 4.35}}, "G₀W₀ from HSE06, in the bulk crystal, on HSE06's scale, with no like correction to the defect's levels": {"known_error": "G₀W₀'s edges aren't shown to be better than the hybrids'. It has no vertex terms or vibrations, its gap of Si is 1.41 eV, or 26% over the 1.12 measured at room temperature, and a start from r²SCAN made seven crystals' gaps 6 to 15% narrower.", "Al₀.₂₅Ga₀.₇₅N": {"valence": -0.83, "conduction": 3.66}}}, "reaction_energy_at_mid-gap_eV": {"exchanging atoms with hcp Zn and α-Ga": {"HSE06": 0.49, "HISS": 0.46, "r²SCAN": 0.32}}, "effect on the gap of Al₀.₂₅Ga₀.₇₅N": {"bare, it has a deep level in the gap, with a charge that has rebonded; with the passivant, it is neutral across the gap": ["HSE06", "HISS", "r²SCAN"]}, "lowest_held_charges_as_the_Fermi_level_rises_through_that_gap": {"bare": {"HSE06": ["+1", "−1"], "HISS": ["+1", "−1"], "TASK": ["+1", "−1"], "r²SCAN": ["+1", "−1"]}, "passivated": {"HSE06": ["0"], "HISS": ["0"], "r²SCAN": ["0"]}}, "charge_transition_levels_eV": {"bare": {"+1/0, which are never the lowest together in HSE06": {"HSE06": 2.89, "HISS": 3.38, "TASK": 2.35, "r²SCAN": 2.19}, "+1/−1": {"HSE06": 2.66, "HISS": 3.15, "TASK": 2.21, "r²SCAN": 2.01}, "0/−1, which are never the lowest together in HSE06": {"HSE06": 2.43, "HISS": 2.92, "TASK": 2.07, "r²SCAN": 1.83}}, "passivated": "No deep level was found."}, "agreement_of_the_functionals": {"all_give_the_reaction_with_the_elements_one_sign": true, "all_give_one_effect_on_the_gap": true}, "bare_at_mid-gap_in_HSE06": [{"charge": "+1", "net_spin_moment_mu_B": 0, "atoms": [{"atom": "Ga137", "bonds_angstrom": {"N121": 1.877, "N132": 1.892, "N124": 1.894}, "bond_angles_degrees": [116.6, 118.7, 121.5], "iao_charge": 0.92, "iao_charge_in_the_clean_stack": 0.7}], "largest_move_of_a_host_atom_angstrom": {"within 5 Å": 0.49, "beyond": 0.08}, "included_correction_for_periodic_images_eV": 0.12}], "passivated_in_HSE06": [{"charge": "0", "net_spin_moment_mu_B": 0, "atoms": [{"atom": "Zn293", "bonds_angstrom": {"N121": 1.958, "N124": 1.972, "N132": 1.976}, "bond_angles_degrees": [114.7, 116.6, 120.2], "iao_charge": 1.45}], "new_bonds_angstrom": {"N121–Zn293": 1.96, "N124–Zn293": 1.97, "N132–Zn293": 1.98}, "largest_move_of_a_host_atom_angstrom": {"within 5 Å": 0.15, "beyond": 0.09}, "included_correction_for_periodic_images_eV": 0.0, "near_atoms_angstrom": {"Zn293": [0.0, 0.0, 0.0], "N121": [-1.87, -0.51, -0.3], "N124": [0.46, 1.89, -0.34], "N132": [1.32, -1.43, -0.36], "N92": [-0.03, 0.06, -2.8], "Al106": [-1.77, -0.49, -2.21], "Al109": [0.45, 1.84, -2.24], "Ga117": [1.32, -1.3, -2.3], "Ga139": [3.01, -0.76, 0.25], "Ga142": [-2.07, -2.28, 0.49], "Ga140": [2.22, 2.3, 0.27], "Al136": [-3.11, 0.77, 0.28], "Ga138": [-0.85, 3.13, 0.43], "Al144": [0.92, -3.16, 0.23], "N272": [2.64, -0.81, 2.1], "N122": [-2.63, 2.56, -0.23], "N126": [-0.83, -3.6, -0.29]}}], "charges_tried_and_not_held_with_the_passivant": {"r²SCAN": {"+2": "a hole lay in the stack's own filled states, wholly or in part", "+1": "a hole lay in the stack's own filled states, wholly or in part"}}, "run_times": ["r²SCAN relaxation in our DFT code (292 atoms): 58 s on 16 vCPUs (AMD EPYC).", "search of the defect's forms with the learned potential PET-MAD, 2 runs (291 atoms): 158 to 227 s each on 16 vCPUs (AMD EPYC, Intel Xeon).", "r²SCAN single point with a search for lower states in our DFT code, 2 runs (291 to 292 atoms): 137 to 159 s each on 16 vCPUs (AMD EPYC).", "r²SCAN rough single points on the proposed forms in our DFT code, 3 runs (291 atoms): 50 to 179 s each on 16 vCPUs (AMD EPYC, Intel Xeon).", "r²SCAN relaxation in our DFT code, 5 runs (291 to 292 atoms): 18 to 24 s each on one H200.", "r²SCAN single point with a search for lower states in our DFT code, 2 runs (291 atoms): 16 s each on one H200.", "HSE06 relaxation in our DFT code (292 atoms): 342 s on 16 vCPUs (AMD EPYC).", "HSE06 single point with a search for lower states in our DFT code, 4 runs (291 to 292 atoms): 34 to 50 s each on one H200.", "HSE06 relaxation in our DFT code, 3 runs (291 atoms): 16 to 26 s each on one H200.", "HISS single point with a search for lower states in our DFT code, 4 runs (291 to 292 atoms): 52 to 68 s each on one H200.", "TASK single point with a search for lower states in our DFT code, 3 runs (291 atoms): 16 to 21 s each on one H200.", "TASK single point with a search for lower states in our DFT code (292 atoms): 134 s on 16 vCPUs (AMD EPYC).", "r²SCAN relaxation in our DFT code, 4 runs (291 atoms): 12 to 30 s each on one H100.", "r²SCAN single point with a search for lower states in our DFT code (291 atoms): 15 s on one H100.", "HSE06 relaxation in our DFT code (291 atoms): 22 s on one H100.", "HSE06 single point with a search for lower states in our DFT code (291 atoms): 37 s on one H100.", "HISS single point with a search for lower states in our DFT code (291 atoms): 54 s on one H100."]}